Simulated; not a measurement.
{"formula": "Ba8Al10O5(BO3)12", "space_group": "P-1", "property": "orbital make-up of the electronic states", "method": {"name": "r²SCAN, with Löwdin's projections of the states", "program": "our DFT code", "known_error": "In our tests on 61 crystals, our DFT code and VASP agreed within 0.05 eV on a centre and 1 point on a share nine times in ten, but another choice of orbitals often changes a share by 10 to 60% of itself, and typically moves a centre by 0.1 eV, or by 0.3 for an early metal's d and 0.7 for a metal's p."}, "notes": ["Our DFT code projects the states on free atoms' orbitals, made orthogonal by Löwdin's method, and our own script averages over energy, so counts and shares are approximate.", "A shell's centre is the mean energy of the middle 80% of its filled states, over all its element's atoms, and its marks are the means around their 10% and 90% points. Its count includes its share of the bonds, so a formally empty shell has one too.", "What a shell has below the lowest energy that is counted, as in the 2s bands of N, O and F, is left out, so its count can be short.", "Energies are from the valence-band top, and states are counted down to −12 eV, or −17 for Ba 5p. A shell may have gaps between its marks, so its centre is a mean and needn't be a level. Weight in a distant band can pull a mark far out, and the centre too.", "The shares of the highest filled and the lowest empty state are means over any states that are degenerate with them. Those within 0.3 eV can differ, since a flatter band nearby can outweigh that state.", "The empty d shell of Ba is projected on for the shares, and not for the counts.", "The d shell of Ba is wide enough to take in part of the neighbours' states, so its weight in the filled states can be too high.", "These states are calculated without spin–orbit coupling, which would split Ba 5p.", "The remaining notes are on the crystal's structure and ground state.", "The gap in r²SCAN is typically 20 to 30% too narrow, by our tests."], "caution": "Some of these results are doubtful; see the notes after them.", "values": {"filled_shells": {"Ba 5p": {"electrons_per_atom": 5.9, "centre_eV": -10.29, "lower_mark_eV": -10.7, "upper_mark_eV": -9.0}, "Al 3p": {"electrons_per_atom": 0.7, "centre_eV": -3.98, "lower_mark_eV": -7.1, "upper_mark_eV": -1.6}, "B 2p": {"electrons_per_atom": 1.1, "centre_eV": -4.45, "lower_mark_eV": -6.1, "upper_mark_eV": -2.8}, "O 2p": {"electrons_per_atom": 5.1, "centre_eV": -2.68, "lower_mark_eV": -6.1, "upper_mark_eV": -0.6}}, "shares_within_0.3_eV_of_the_valence_band_top_percent": {"O 2p": 94, "Ba 5d": 2, "the rest": 3}, "shares_within_0.3_eV_of_the_conduction_band_bottom_percent": {"Ba 5d": 11, "Al 3p": 5, "O 2p": 3, "B 2p": 2, "the rest": 80}, "shares_of_the_highest_filled_state_percent": {"O 2p": 95, "Ba 5d": 1, "the rest": 3}, "shares_of_the_lowest_empty_state_percent": {"Ba 5d": 7, "Al 3p": 3, "O 2p": 1, "B 2p": 1, "the rest": 87}}, "structure": {"cell": {"a": 9.255, "b": 9.823, "c": 11.109, "alpha": 76.17, "beta": 73.37, "gamma": 78.04}, "sites": [["Ba", "2i", 0.2764, 0.448, 0.8558], ["Ba", "2i", 0.2891, 0.5565, 0.443], ["Ba", "2i", 0.2897, 0.072, 0.4465], ["Ba", "2i", 0.3041, 0.9251, 0.8476], ["Al", "2i", 0.0481, 0.1605, 0.0073], ["Al", "2i", 0.0797, 0.292, 0.7068], ["Al", "2i", 0.0839, 0.7888, 0.7035], ["Al", "2i", 0.3696, 0.863, 0.2045], ["Al", "2i", 0.3973, 0.3659, 0.1866], ["B", "2i", 0.0605, 0.9243, 0.3369], ["B", "2i", 0.0685, 0.426, 0.3344], ["B", "2i", 0.3195, 0.151, 0.0915], ["B", "2i", 0.3823, 0.6585, 0.0601], ["B", "2i", 0.401, 0.2154, 0.6562], ["B", "2i", 0.4035, 0.7153, 0.645], ["O", "1a", 0, 0, 0], ["O", "2i", 0.0344, 0.562, 0.3595], ["O", "2i", 0.0372, 0.0622, 0.3529], ["O", "2i", 0.053, 0.6355, 0.6663], ["O", "2i", 0.0594, 0.1353, 0.6659], ["O", "2i", 0.0593, 0.2857, 0.8665], ["O", "2i", 0.0746, 0.7686, 0.8643], ["O", "2i", 0.2041, 0.8472, 0.3304], ["O", "2i", 0.214, 0.3568, 0.3209], ["O", "2i", 0.2408, 0.1173, 0.0185], ["O", "2i", 0.2741, 0.3138, 0.6346], ["O", "2i", 0.2756, 0.8153, 0.6274], ["O", "2i", 0.3243, 0.2898, 0.0887], ["O", "2i", 0.3624, 0.7981, 0.0747], ["O", "2i", 0.3814, 0.554, 0.1672], ["O", "2i", 0.3953, 0.0429, 0.1674], ["O", "2i", 0.4039, 0.6351, 0.939], ["O", "2i", 0.4217, 0.5838, 0.6215], ["O", "2i", 0.4371, 0.0916, 0.6162], ["O", "2i", 0.4831, 0.2482, 0.7308], ["O", "2i", 0.4957, 0.2475, 0.3013]], "relaxed_in": "r²SCAN", "starting_structure": "a calculated one from the Materials Project"}, "ground_state": {"method": "r²SCAN", "program": "our DFT code", "energy_above_hull_meV_per_atom": 0, "magnetic_order": "none"}, "notes_on_the_results": {"notes": ["The highest energy at which Ba 5p holds most of the states is −10.01 eV, and the next band begins 2.50 eV above that.", "The rest of the states lies in shells that aren't named, such as most elements' outer s, or in no orbital, as between the atoms. At the conduction-band bottom it is so large that the named shells are a poor description. Most metals' empty p shells aren't projected on, so their neighbours' counts and shares take in part of that weight."]}, "run_times": {"this_property": ["Our DFT code, r²SCAN single point with density of states, 2 runs (71 atoms, 3×3×3 k-mesh, 252-point k-mesh for the density of states): 21 to 24 min each on 16 vCPUs (AMD EPYC).", "Of these, the runs added for the analysis of the shells (methods run: r²SCAN) used 5.6 vCPU-hours.", "Of these, the runs added for the analysis of the band edges (methods run: r²SCAN) used 6.5 vCPU-hours.", "A calculation may also rest on runs that weren't added for it."]}}